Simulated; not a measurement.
{"formula": "USnN", "space_group": "P4/nmm", "property": "electric field gradients and quadrupole couplings", "method": {"name": "r²SCAN", "program": "dft", "known_error": "In our tests on 74 crystals, none a known magnet or with a U, 83 quadrupole couplings lay typically 10% from the measured ones, but small ones can be far off, and in four salts with nearly degenerate d orbitals Fe's Mössbauer splittings were mostly 1.6 to 3 times too large."}, "notes": ["The gradients are for atoms at rest. Vzz is the tensor's principal value of largest size. A coupling is the size of eQVzz/h, for the isotope's tabulated quadrupole moment Q (Stone, IAEA, INDC(NDS)-0833, 2021).", "Spin–orbit coupling is left out, which can move the gradients at and beside U and Sn. In our tests it moved some heavy elements' by next to nothing, and Bi's in Bi₂Se₃ by over half.", "The gradients are those of the magnetic state, whose order, uneven filling of the orbitals or slight distortion can give a site a gradient or an asymmetry that the structure's symmetry forbids. Where it makes a site's atoms differ, the largest is given. An NQR line leaves out the hyperfine field of that order, which would split it.", "The remaining notes are on the crystal's structure and ground state.", "A partly filled 5f shell has several states in r²SCAN, and a calculation can end in one that is up to 0.1 eV per atom above the lowest, with another gap and another ranking of the magnetic orders. In our tests, r²SCAN's volumes for metals with moments on uranium ran from 4% too small to 7% too large. In our tests against measurement, r²SCAN bound U₂N₃ too strongly, by 0.12 to 0.15 eV per atom, though it had UN's formation energy right.", "DFT can miss strong correlation in the 5f bands of uranium, so the real states at the Fermi level may be quite different.", "r²SCAN can give a metal moments that are too large, or that the real one lacks, and can choose the wrong order."], "caution": "Some of these results are doubtful; see the notes after them.", "values": {"sites": {"U": {"Vzz_1e21_V_per_m2": null}, "Sn": {"Vzz_1e21_V_per_m2": -16.9, "asymmetry": 0.0}, "N": {"Vzz_1e21_V_per_m2": 0.41, "asymmetry": 0.0, "Vzz_axis": "along c", "isotope": "14N", "quadrupole_coupling_size_MHz": 0.203, "highest_NQR_line_MHz": 0.152}}}, "structure": {"origin_choice": 2, "cell": {"a": 3.969, "c": 7.832}, "sites": [["U", "2c", 0.25, 0.25, 0.1403], ["Sn", "2c", 0.25, 0.25, 0.5811], ["N", "2a", 0.75, 0.25, 0]], "relaxed_in": "r²SCAN", "starting_structure": "a guess, made by putting other elements into another crystal's structure, and relaxing or resizing it with learned potentials"}, "ground_state": {"method": "r²SCAN", "program": "dft", "energy_above_hull_meV_per_atom": 0, "magnetic_order": "ferromagnetic"}, "notes_on_the_results": {"notes": ["In 10²¹ V/m², Vzz comes out as +0.93 (asymmetry 0.00) at U. That isn't given as a value, since the f shell may be partly filled, and this calculation can't be relied on for which of its orbitals are filled.", "By Löwdin's projections, N's p orbital along the axis of Vzz holds 1.33 electrons, and the two across it 1.31 each on average. These counts move charge from anions to cations, so they compare only between sites with like neighbours, and to about 0.03 electron. In our tests an imbalance of under 0.2 electron followed the gradient poorly.", "At Sn, a coarser mesh of k-points may change the gradient by up to a quarter, or by 0.04 × 10²¹ V/m² where it is small.", "The remaining notes are on the crystal's structure and ground state.", "The ground state's moments on uranium are the spins alone, without the orbital moments that spin–orbit coupling brings. The real moments on uranium, and their order, may be quite different, and in many such metals they vanish."]}, "run_times": {"this_property": ["r²SCAN single point with electric field gradients, 2 runs (6 atoms, spin-polarised): 47 s (1,536 k-points) and 97 s (3,150 k-points) on 16 vCPUs (Intel Xeon).", "r²SCAN single point (6 atoms, 810 k-points, spin-polarised): 67 s on 4 vCPUs (AMD EPYC).", "Together these used 43 vCPU-minutes."]}}